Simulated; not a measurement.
{"formula": "InHF", "space_group": "C2/m", "property": "electric field gradients and quadrupole couplings", "method": {"name": "r²SCAN+rVV10", "program": "dft", "known_error": "In our tests on 74 crystals, 83 quadrupole couplings of various elements lay typically 10% from the measured ones, and within 25% four times in five, though small ones can be far off."}, "notes": ["The gradients are for atoms at rest. Vzz is the tensor's principal value of largest size. A coupling is the size of eQVzz/h, for the isotope's tabulated quadrupole moment Q (Stone, IAEA, INDC(NDS)-0833, 2021).", "Spin–orbit coupling is left out, which can move the gradients at and beside In. In our tests it moved some heavy elements' by next to nothing, and Bi's in Bi₂Se₃ by over half.", "Our tests had no ²H."], "caution": "Some of these results are doubtful; see the notes after them.", "structure": {"cell": {"a": 9.934, "b": 3.868, "c": 5.391, "beta": 116.35}, "sites": [["In", "4i", 0.1731, 0, 0.6619], ["H", "4g", 0, 0.0966, 0], ["F", "4i", 0.3485, 0, 0.1067]], "relaxed_in": "r²SCAN+rVV10", "starting_structure": "a calculated one from the Alexandria database"}, "values": {"sites": {"In": {"Vzz_1e21_V_per_m2": -6.88, "asymmetry": 0.75, "Vzz_axis": "at 15° to its shortest bond (to F)", "isotope": "115In", "quadrupole_coupling_size_MHz": 128, "highest_NQR_line_MHz": 20.4}, "H": {"Vzz_1e21_V_per_m2": 3.09, "asymmetry": 0.0, "isotope": "2H", "quadrupole_coupling_size_MHz": 0.214, "highest_NQR_line_MHz": 0.16}, "F": {"Vzz_1e21_V_per_m2": -4.27, "asymmetry": 0.68}}}, "ground_state": {"method": "r²SCAN+rVV10", "program": "dft", "energy_above_hull_meV_per_atom": 79, "magnetic_order": "none"}, "notes_on_the_results": {"notes": ["By Löwdin's projections, In's p orbital along the axis of Vzz holds 0.37 electrons, and the two across it 0.37 each on average. These counts move charge from anions to cations, so they compare only between sites with like neighbours, and to about 0.03 electron. In our tests an imbalance of under 0.2 electron followed the gradient poorly.", "At H and F, a coarser mesh of k-points may change the gradient by up to a quarter, or by 0.04 × 10²¹ V/m² where it is small.", "The remaining notes are on the crystal's structure and ground state.", "The crystal's relaxation began in space group P-1 with 6 atoms in the primitive cell, and ended within 0.03 Å of the higher symmetry of space group C2/m."]}, "run_times": {"this_property": ["r²SCAN+rVV10 single point with electric field gradients, 2 runs (6 atoms): 14 s (2,016 k-points) and 41 s (4,576 k-points) on 16 vCPUs (Intel Xeon).", "r²SCAN+rVV10 single point (6 atoms, 1,053 k-points): 15 s on 16 vCPUs (Intel Xeon).", "Together these used 19 vCPU-minutes."]}}